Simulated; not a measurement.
{"formula": "Cr2B", "space_group": "I4/mcm", "property": "electron–phonon coupling and superconductivity", "method": {"name": "An attempt at harmonic phonons and their coupling to the electrons by linear response in r²SCAN, without spin–orbit coupling", "program": "dft", "known_error": "In our tests, several metals that have been made had an imaginary phonon in PBEsol, and of the 48 that didn't, three had one in r²SCAN."}, "notes": ["The remaining notes are on the crystal's structure and ground state.", "A real form can lie above another if it is made at high pressure or temperature. DFT can also misrank two forms, as r²SCAN puts rutile above anatase, and hcp Co above bcc.", "r²SCAN puts the magnetic metals Cr, Fe and Co too low in energy beside many of their compounds, so one that has been made can seem unstable, most of all where that element is among its competing phases."], "structure": {"cell": {"a": 5.108, "c": 4.245}, "sites": [["Cr", "8h", 0.166, 0.666, 0], ["B", "4a", 0, 0, 0.25]], "relaxed_in": "r²SCAN", "starting_structure": "a measured one from the Crystallography Open Database"}, "values": {"electron_phonon_coupling_lambda": null, "superconducting_temperature_K": null}, "ground_state": {"method": "r²SCAN", "program": "dft", "energy_above_hull_meV_per_atom": 66, "magnetic_order": "none"}, "notes_on_the_results": {"notes": ["No value is given. In r²SCAN it has an imaginary harmonic phonon, of 7.9i meV at Γ. The crystal may distort, or be held by its atoms' own motion, or the functional may be wrong. In that phonon, B has 83% of the atoms' mean square displacement and Cr 17%. That displacement is 83% along c and 17% in the plane of a and b. Of the mean square motion between B and its nearest neighbours (Cr and B), 50% is along the bonds and the rest across them.", "The remaining notes are on the crystal's structure and ground state.", "Another structure of this formula, one from the Materials Project in space group Fddd, lies 7 meV per atom below the crystal."]}, "run_times": {"this_property": ["r²SCAN single point, 2 runs (6 atoms): 6 s (12×12×12 k-mesh) and 12 s (192 k-points) on 4 vCPUs.", "r²SCAN relaxation (6 atoms, 9×9×9 k-mesh, 4 steps): 4 s on 16 vCPUs (AMD EPYC).", "r²SCAN DFPT electron–phonon coupling with its ground state, Boltzmann resistivity and Eliashberg equations, stopped early after an imaginary phonon (6 atoms, 9×9×9 k-mesh, 3×3×3 q-mesh): 46 s on 60 vCPUs (Intel Xeon).", "Together these used 48 vCPU-minutes."]}}